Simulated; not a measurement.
{"formula": "Au6Al2Sn", "space_group": "C2/m", "property": "Mössbauer parameters", "of": {"nucleus": "197Au"}, "method": {"name": "r²SCAN", "program": "dft", "known_error": "Those of linear gold(I) were 11 to 38% too small, and those of square-planar gold(III) up to 1.9 mm/s off, most of all where the measured one is near zero."}, "notes": ["Spin–orbit coupling is left out, which can move the gradients at and beside Au and Sn. In our tests it moved some heavy elements' by next to nothing, and Bi's in Bi₂Se₃ by over half.", "The line was fitted to shifts from −1.47 to +2.45 mm/s, so one outside that range may be further off."], "structure": {"cell": {"a": 8.234, "b": 4.578, "c": 9.155, "beta": 98.8}, "sites": [["Au", "4i", 0.0958, 0, 0.7066], ["Au", "4i", 0.3427, 0, 0.0935], ["Au", "4i", 0.4094, 0, 0.6255], ["Al", "4i", 0.2434, 0, 0.361], ["Sn", "2a", 0, 0, 0]], "relaxed_in": "r²SCAN", "starting_structure": "a calculated one from the Alexandria database"}, "values": {"sites": {"Au1": {"isomer_shift_mm_per_s": null, "quadrupole_splitting_mm_per_s": 2.03, "Vzz_1e21_V_per_m2": 19.0, "asymmetry": 0.22, "Vzz_axis": "at 76° to its shortest bond (to Al)"}, "Au2": {"isomer_shift_mm_per_s": null, "quadrupole_splitting_mm_per_s": 0.48, "Vzz_1e21_V_per_m2": 4.46, "asymmetry": 0.37, "Vzz_axis": "at 25° to its shortest bond (to Al)"}, "Au3": {"isomer_shift_mm_per_s": null, "quadrupole_splitting_mm_per_s": 1.86, "Vzz_1e21_V_per_m2": 17.5, "asymmetry": 0.13, "Vzz_axis": "at 27° to its shortest bond (to Al)"}}}, "ground_state": {"method": "r²SCAN", "program": "dft", "energy_above_hull_meV_per_atom": 53, "magnetic_order": "none"}, "notes_on_the_results": {"notes": ["The parameters are for atoms at rest. Velocities are for the γ ray of 77.3 keV. The splitting has the sign of eQVzz, for the ground level's tabulated quadrupole moment Q of +547 mb (Stone, IAEA, INDC(NDS)-0833, 2021). A site's number counts its element's sites in the structure's order.", "At Au1 the isomer shift comes out as +2.17 mm/s.", "At Au2 the isomer shift comes out as +1.94 mm/s.", "At Au3 the isomer shift comes out as +3.43 mm/s.", "By Löwdin's projections in the DFT code, Au1's d orbitals hold 9.68 electrons, and dxy + dx²−y² − (dxz + dyz)/2 − dz² is −0.05, with z along the axis of Vzz; Au2's d orbitals hold 9.69 electrons, and dxy + dx²−y² − (dxz + dyz)/2 − dz² is +0.03, with z along the axis of Vzz; Au3's d orbitals hold 9.64 electrons, and dxy + dx²−y² − (dxz + dyz)/2 − dz² is −0.04, with z along the axis of Vzz. These counts move charge from anions to cations, so they compare only between sites with like neighbours, and to about 0.03 electron. A positive imbalance makes Vzz more positive, but uneven p orbitals, which aren't counted, often outweigh it.", "The isomer shift is against a source in Pt, from the density at the nucleus by a straight line that is fitted to the measured shifts of 12 sites. It misses those by nearly a fifth of their range, so the shift isn't given as a value."]}, "run_times": {"this_property": ["r²SCAN single point with electric field gradients (9 atoms, 2,400 k-points): 46 s on 16 vCPUs (Intel Xeon).", "r²SCAN single point with electric field gradients on a coarser k-mesh as a check (9 atoms, 1,176 k-points): 2.0 min on 4 vCPUs (Intel Xeon).", "r²SCAN single point (9 atoms, 576 k-points): 14 s on 16 vCPUs (AMD EPYC).", "Together these used 24 vCPU-minutes."]}}